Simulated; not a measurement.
{"formula": "CaMgPdGa2", "space_group": "Imm2", "property": "optical response and colour of a metal", "method": {"name": "r²SCAN", "program": "dft", "known_error": "In our tests on 21 metals, its reflectance near 633 nm missed the measured one by 4 percentage points in the median, but by 19 to 28 in copper, TiN and AuAl₂, and in an earlier test by 38 in VN."}, "notes": ["The spectrum is that of independent particles, without local fields or spin–orbit coupling. The free electrons' damping isn't calculated, but taken as 0.1 eV. The transitions between bands are smeared by 0.1 eV, and their lifetimes, which would smooth peaks and dips, are left out.", "A reflectance is a flat surface's at normal incidence, and the colour is that of its mirror reflection in daylight. They and ε are means over polarisations. The film is free-standing and has that mean ε, and the sunlight is AM1.5G. The sphere is far smaller than the wavelength, and a value for a range is a mean over photon energy.", "The lowest plasmon is taken as the first energy at which ε₁ rises through zero with an ε₂ under 2, or under 5 if that zero is sharp. The strongest peak of energy loss can lie far higher. Over 8 eV ε₁ often grazes zero, so the plasmon can be many eV wide, and another zero could have counted. Its energy hasn't been tested against measurement."], "structure": {"cell": {"a": 4.173, "b": 4.278, "c": 11.316}, "sites": [["Ca", "2a", 0, 0, 0], ["Mg", "2b", 0, 0.5, 0.2472], ["Pd", "2a", 0, 0, 0.6113], ["Ga", "2a", 0, 0, 0.3934], ["Ga", "2b", 0, 0.5, 0.7453]], "relaxed_in": "r²SCAN", "starting_structure": "a calculated one from the Alexandria database"}, "values": {"unscreened_plasma_energy_of_free_electrons_eV": 5.83, "least_unscreened_plasma_energy_over_polarisations_eV": 5.4, "polarisation_of_plasmon_and_onset": "along c", "lowest_plasmon_eV": 12.22, "interband_onset_eV": null, "reflectance_percent": {"450 nm": 55, "550 nm": 60, "633 nm": 64, "650 nm": 65}, "permittivity_at_633_nm": {"ε1": -9.9, "ε2": 15}, "interband_ε2": {"0.5 eV": 54, "0.75 eV": 25, "1 eV": 20, "1.25 eV": 22, "1.5 eV": 24, "2 eV": 14, "3 eV": 9.2, "5 eV": 4.5}, "plasmonic_quality_−ε1/ε2_at_633_nm": 0.65, "colour_CIELAB": {"L*": 82, "a*": -1, "b*": 4, "C*": 4}, "sunlight_absorbed_by_an_opaque_piece_percent": 33, "daylight_through_a_10_nm_film_percent": 30, "width_of_hyperbolic_range_eV": 0.0, "absorption_of_a_small_sphere_in_water_um2_per_um3": {"400 to 700 nm": 22, "700 to 1350 nm": 5.1}, "mean_interband_ε2_from_800_to_2500_nm": 26}, "ground_state": {"method": "r²SCAN", "program": "dft", "energy_above_hull_meV_per_atom": 81, "magnetic_order": "none"}, "notes_on_the_results": {"notes": ["The free electrons' plasma energy is 5.83 eV (5.4 along a, 5.7 along b and 6.4 along c). The plasmon is given for light polarised along c, where the crystal conducts best. With the transitions between bands, the lowest plasmon lies at 12.22 eV, where that polarisation's ε₁ rises through zero and ε₂, with the free electrons' part, is 0.63.", "For light polarised along c, the ε₂ of the transitions between bands is already over 1 at 0.3 eV, the lowest energy that is looked at, so no onset is given. A clear window, in which it stays under 1 just above the plasmon, is looked for only where the plasmon lies under 5 eV.", "At 633 nm, by axis, ε is −9.3 + 19i along a, −5.2 + 12i along b and −15 + 14i along c. Depending on the polarisation, it reflects 64% along a, 56% along b and 73% along c, a contrast of 17 points.", "The absorption of a small sphere of it in water has no strong, clear peak between 0.5 and 5 eV, but rises to 115 μm² per μm³ by 5 eV. The sphere's plasmon needs ε₁ near −3.5 and a small ε₂.", "From 1.28 eV to 1.44 eV, ε₁ is negative for one polarisation and positive for another. But to count as hyperbolic it has to be larger in size than ε₂ in both, and no such range is 0.05 eV wide. Within that stretch it comes nearest at 1.36 eV, where ε is 1.1 + 27i along a, −13 + 21i along b and −20 + 25i along c."]}, "run_times": {"this_property": ["r²SCAN single point with independent-particle optics (5 atoms, 576 k-points, 74 bands, k·p interpolation between the k-points): 63 s on 4 vCPUs (AMD EPYC)."]}}